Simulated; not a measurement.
{"formula": "PtS", "space_group": "P4_2/m", "property": "band gap", "method": {"name": "HSE06, without phonons or spin–orbit coupling, but for the values that name the coupling", "program": "dft", "known_error": "In our tests on nine compounds of Pd, Pt or Ir without moments, none an oxide, fluoride or chloride, HSE06 missed the measured gap by 0.3 eV on average, either way."}, "notes": ["The change that spin–orbit coupling makes to the gap is from HSE06 made self-consistent with it.", "The remaining notes are on the crystal's structure and ground state.", "A real form can lie above another if it is made at high pressure or temperature. DFT can also misrank two forms, as r²SCAN puts rutile above anatase, and hcp Co above bcc."], "values": {"band_gap_eV": 1.25, "gap_type": "indirect", "valence_top_at": "Z", "conduction_bottom_at": "Γ", "least_direct_gap_eV": 1.36, "least_direct_gap_at": "Γ", "band_gap_with_spin_orbit_eV": 1.19, "gap_type_with_spin_orbit": "direct, or nearly so", "least_direct_gap_with_spin_orbit_eV": 1.19}, "measured": ["Measured on PtS (P42/mmc): band gap 0.64 eV (thermal gap).", "Measured on PtS (P42/mmc): band gap 1.4 eV (powder, diffuse reflectance).", "Measured on PtS (P42/mmc): optical gap 0.8 eV (300 K, direct).", "Measured on PtS (P42/mmc): optical gap 0.8 eV (298 K)."], "structure": {"cell": {"a": 6.449, "c": 6.618}, "sites": [["Pt", "2c", 0, 0.5, 0], ["Pt", "2e", 0, 0, 0.25], ["Pt", "4j", 0.4709, 0.2557, 0], ["S", "8k", 0.1936, 0.3073, 0.227]], "relaxed_in": "r²SCAN", "starting_structure": "a calculated one from the Materials Project"}, "ground_state": {"method": "r²SCAN", "program": "dft", "energy_above_hull_meV_per_atom": 36, "band_gap_eV": 0.46, "band_gap_with_spin_orbit_eV": 0.39, "magnetic_order": "none"}, "notes_on_the_results": {"notes": ["The remaining notes are on the crystal's structure and ground state.", "The crystal lies 36 meV per atom above another structure of this formula, a measured one (COD 1011334) in space group P4_2/mmc."]}, "run_times": {"this_property": ["HSE06 single point with band energies, 2 runs (16 atoms): 25 s (3×3×3 k-mesh, bands at 1 k-point) and 78 s (54 k-points, bands at 5 k-points) on 16 vCPUs (AMD EPYC).", "HSE06+SOC single point with band energies (16 atoms, 3×3×3 k-mesh, bands at 1 k-point): 2.2 min on 32 vCPUs (AMD EPYC).", "Together these used 99 vCPU-minutes."]}}